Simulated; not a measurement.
{"formula": "NaVTeO5", "space_group": "P2_1/c", "property": "spin–orbit splittings at the band edges", "method": {"name": "r²SCAN with spin–orbit coupling", "program": "dft", "known_error": "In our tests on 11 semiconductors with no atom heavier than tellurium, r²SCAN's split-off energies were typically 5% under the measured ones (in Carrier and Wei, arXiv:cond-mat/0403409), while its gaps are usually too narrow, and its spin splittings have had only one test against measurement (Sakano et al., arXiv:1205.3005)."}, "notes": ["The bands, and so the gap, were made self-consistent with spin–orbit coupling, with no atom moved.", "The crystal has an inversion, which with time reversal keeps every level twofold, so no band's spins are split.", "Coordinates of k are in the reciprocal axes of the conventional cell.", "The remaining notes are on the crystal's structure and ground state.", "In a chromate or an alkali metal's vanadate, the gap in r²SCAN can be too wide, as four were by 15 to 23% in our tests."], "structure": {"cell": {"a": 5.823, "b": 11.458, "c": 6.817, "beta": 103.19}, "sites": [["Na", "4e", 0.1758, 0.2143, 0.1804], ["V", "4e", 0.3289, 0.6228, 0.5878], ["Te", "4e", 0.2409, 0.5617, 0.0956], ["O", "4e", 0.124, 0.0913, 0.5198], ["O", "4e", 0.1405, 0.71, 0.6661], ["O", "4e", 0.1653, 0.5561, 0.3561], ["O", "4e", 0.4362, 0.5154, 0.7735], ["O", "4e", 0.4527, 0.2004, 0.9579]], "relaxed_in": "r²SCAN", "starting_structure": "a measured one from the Crystallography Open Database"}, "values": {"r²SCAN_gap_without_the_coupling_eV": 3.31, "r²SCAN_gap_with_the_coupling_eV": 3.31, "valence_top_at": "near k = (0.04, 0.04, 0.38)", "conduction_bottom_at": "near k = (0.04, 0.04, 0.46)", "valence_spin_splitting_meV": 0, "valence_spin_splitting_coefficient_α_eV_Å": 0, "conduction_spin_splitting_meV": 0, "conduction_spin_splitting_coefficient_α_eV_Å": 0}, "ground_state": {"method": "r²SCAN", "program": "dft", "energy_above_hull_meV_per_atom": 0, "magnetic_order": "none"}, "notes_on_the_results": {"notes": ["Without the coupling, neither edge is a threefold level that lies clear of the other bands, so no split-off energy is given."]}, "run_times": {"this_property": ["r²SCAN+SOC single point with band energies (32 atoms, 24 k-points, with a search for the band edges over many further k-points): 28 s on 16 vCPUs (AMD EPYC)."]}}